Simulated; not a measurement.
{"title": "The resistivity that dilute Cl adds to Os2Al3", "method": "Plane-wave PAW DFT in our DFT code, at 570 eV with a Fermi–Dirac smearing of 0.1 eV. In a small cell of 80 sites, r²SCAN relaxed each defect from one or more shaken starts with no symmetry, and the lowest end was searched for lower electronic and magnetic states in each functional but LAK, which is run without spin, and only where r²SCAN finds no moment. A moment that gains under 0.01 eV is dropped. That form, and up to two within 0.2 eV of it, were then relaxed with their symmetry held in a large cell of 245 sites at the crystal's own lattice, which chose between them. The resistivity is that of a lone defect in the infinite metal, to all orders in the large cell's self-consistent potential (on 3×3×3 k-points), and is averaged over its equivalent sites and orientations. One at.% is one defect for each 100 of the crystal's atoms. PBEsol, RPBE and LAK take the same structure, scaled to their own volume of the crystal. It's the cold, dilute limit, with no phonons, clusters or Kondo effect, and with no spin–orbit coupling unless that is named.", "our tests": "In our r²SCAN tests on about ten symmetric defects in six good metals, a denser mesh or a smearing of 0.04 eV changed the resistivity by at most 2%, and a cell of half the size by at most 4% (or 5% for one very weak scatterer). On 28 impurities' places, about twice as many fresh starts of the same kinds found nothing lower by more than about 0.01 eV, but other kinds of start often did. The functionals' spread is no bound on the error. Every guest between the sites also had a separate search, which began with it in a host atom's place. That found a lower form for about one in twelve, all in compounds, and their records give that form or tell of it. About half of all the guests between the sites also had a wider search in VASP, which led to a form lower than ours for about 4% of them, so some of the rest probably have one too. Where H, B, C, N, O, F, P, S, Cl or Ar stands for a host atom, it was also searched from farther off that site. That found a lower form or pair at about one site in five, as their records say. Other guests had that search only in a few roomy hosts. About 600 of the searched sites also had a wider search in VASP, which led to a still lower form or pair at about 4% of them, so some of the rest probably have one too.", "lab check": "This method passed its lab check on elemental metals. The main method differed from the measured residual resistivities of 67 solutes and vacancies, in 12 elemental metals, by 30% on average, where our limit for passing is 35%. The 6 vacancies were off by a factor of 1.6 on average (5 too high), and the 12 solutes in cobalt by a factor of 1.6 on average (11 too low). The worst was a magnetic solute, too low by a factor of 4.9 in r²SCAN, but within a quarter in three other functionals. The main method differed from 6 less certain values, among them Ru's only two, by a factor of 2.3 on average. We found no measurement for Rh, Ir or a compound.", "host": {"formula": "Os2Al3", "structure": "Os2Al3 type", "space group": "I4/mmm (139)", "a, b and c in r²SCAN, Å": [3.105, 3.105, 14.18]}, "defects": [{"defect": "Cl between the sites", "the added resistivity in the dilute limit, in µΩ·cm per at.%, as a mean over directions": {"r²SCAN": 72.1, "PBEsol": 67.5, "RPBE": 70.2, "LAK": 73.2}, "the methods' range, as % of their mean": 8, "that resistivity along each axis, in r²SCAN": {"a": 28.3, "c": 160.0}, "that resistivity from the small cell, in r²SCAN": {"relaxed": 76.4, "relaxed, with spin–orbit coupling": 87.6}, "the relaxed defect, in r²SCAN": {"nearest atoms' distances from it, Å (and those of their sites in the perfect crystal)": ["2 Al at 2.18 (1.55)", "4 Os at 2.30 (2.17)"], "largest move of a host atom, Å": 0.63, "swelling of the crystal at a fixed number of sites, Å³, from the stress": 21.8, "Bader charge, e": -1.04, "host atoms' median Bader charges, e": {"Os": -3.27}}, "search": {"starts": 4, "of which ended in this form": 2, "next lowest ends, in r²SCAN": [{"eV higher, in the small cell": 1.47, "nearest atoms": {"Os": 2, "Al": 3}, "shortest distance, Å": 2.12}]}}, {"defect": "Cl on the Al site 2a", "the added resistivity in the dilute limit, in µΩ·cm per at.%, as a mean over directions": {"r²SCAN": 42.5, "PBEsol": 40.0, "RPBE": 42.3, "LAK": 44.2}, "the methods' range, as % of their mean": 10, "that resistivity along each axis, in r²SCAN": {"a": 14.7, "c": 98.2}, "that resistivity from the small cell, in r²SCAN": {"relaxed": 43.0, "with the host's atoms left on their sites": 44.2, "relaxed, with spin–orbit coupling": 49.4}, "the relaxed defect, in r²SCAN": {"nearest atoms' distances from it, Å (and those of their sites in the perfect crystal)": ["4 Os at 2.34 (2.36)", "1 Al at 2.70 (2.49)", "2 Al at 2.91 (2.84)"], "largest move of a host atom, Å": 0.21, "distance from the site's middle, Å": 0.62, "swelling of the crystal at a fixed number of sites, Å³, from the stress": 5.4, "Bader charge, e": -0.55, "host atoms' median Bader charges, e": {"Os": -3.26}}, "search": {"starts": 2, "of which ended in this form": 2}}, {"defect": "Cl on the Al site 4e", "the added resistivity in the dilute limit, in µΩ·cm per at.%, as a mean over directions": {"r²SCAN": 35.6, "PBEsol": 30.1, "RPBE": 30.7, "LAK": 38.5}, "the methods' range, as % of their mean": 25, "that resistivity along each axis, in r²SCAN": {"a": 14.4, "c": 77.9}, "that resistivity from the small cell, in r²SCAN": {"relaxed": 35.7, "with the host's atoms left on their sites": 30.2, "relaxed, with spin–orbit coupling": 45.2}, "the relaxed defect, in r²SCAN": {"nearest atoms' distances from it, Å (and those of their sites in the perfect crystal)": ["4 Os at 2.35 (2.42)", "1 Al at 2.70 (2.53)", "4 Al at 2.84 (2.83)"], "largest move of a host atom, Å": 0.17, "distance from the site's middle, Å": 0.24, "swelling of the crystal at a fixed number of sites, Å³, from the stress": 2.2, "Bader charge, e": -0.68, "host atoms' median Bader charges, e": {"Os": -3.26}}, "search": {"starts": 2, "of which ended in this form": 2}, "doubts": ["Some of these results are doubtful; see the notes after them."], "notes_on_the_results": {"doubts": ["Spin–orbit coupling, which these values lack, raises the small cell's by 27%."]}}, {"defect": "Cl bound to a vacancy on the Os site", "the added resistivity in the dilute limit, in µΩ·cm per at.%, as a mean over directions": {"r²SCAN": 65.8, "PBEsol": 60.1, "RPBE": 62.0, "LAK": 69.6}, "the methods' range, as % of their mean": 15, "that resistivity along each axis, in r²SCAN": {"a": 44.1, "c": 109.0}, "that resistivity from the small cell, in r²SCAN": {"relaxed": 65.0, "with the host's atoms left on their sites": 51.1, "relaxed, with spin–orbit coupling": 84.6}, "the relaxed defect, in r²SCAN": {"nearest atoms' distances from it, Å (and those of their sites in the perfect crystal)": ["1 Al at 2.32 (2.12)", "4 Al at 2.44 (2.27)"], "largest move of a host atom, Å": 0.21, "distance from the site's middle, Å": 0.68, "swelling of the crystal at a fixed number of sites, Å³, from the stress": 11.2, "Bader charge, e": -1.18, "host atoms' median Bader charges, e": {"Os": -3.26}}, "search": {"starts": 2, "of which ended in this form": 1, "next lowest ends, in r²SCAN": [{"eV higher, in the small cell": 0.45, "nearest atoms": {"Al": 4, "Os": 2}, "shortest distance, Å": 2.35}]}, "doubts": ["Some of these results are doubtful; see the notes after them."], "notes_on_the_results": {"doubts": ["Spin–orbit coupling, which these values lack, raises the small cell's by 30%."]}}], "where it sits": {"about": "Each place's energy over the lowest one's, in eV, with any host atom that it replaces returned to the crystal. Vibrations are left out, and this doesn't say how much dissolves. The energies depend on the host's chemical potentials, and are given at the two outer bounds, where one of its own point defects costs nothing. A compound that forms a second phase first can stop an eV or more short of either. A functional is left out if those defects lack it, or if in it they would form by themselves. A place that is lowest at both bounds is lowest at any composition, and otherwise these don't settle it.", "at the bound that is rich in Os": {"between the sites": {"r²SCAN": 2.31, "PBEsol": 2.56, "RPBE": 2.3}, "on the Al site 2a": {"r²SCAN": 1.6, "PBEsol": 1.59, "RPBE": 1.42}, "on the Al site 4e": {"r²SCAN": 0.0, "PBEsol": 0.0, "RPBE": 0.0}, "bound to a vacancy on the Os site": {"r²SCAN": 1.69, "PBEsol": 2.04, "RPBE": 1.5}}, "at the bound that is rich in Al": {"between the sites": {"r²SCAN": 2.2, "PBEsol": 2.17, "RPBE": 2.35}, "on the Al site 2a": {"r²SCAN": 2.54, "PBEsol": 2.3, "RPBE": 2.5}, "on the Al site 4e": {"r²SCAN": 0.95, "PBEsol": 0.71, "RPBE": 1.07}, "bound to a vacancy on the Os site": {"r²SCAN": 0.0, "PBEsol": 0.0, "RPBE": 0.0}}, "halfway between those": {"between the sites": {"r²SCAN": 1.79, "PBEsol": 2.02, "RPBE": 1.79}, "on the Al site 2a": {"r²SCAN": 1.6, "PBEsol": 1.59, "RPBE": 1.42}, "on the Al site 4e": {"r²SCAN": 0.0, "PBEsol": 0.0, "RPBE": 0.0}, "bound to a vacancy on the Os site": {"r²SCAN": 0.37, "PBEsol": 0.67, "RPBE": 0.21}}}, "series": ["The resistivity of Cl between the sites in conductors for wiring", "The resistivity of foreign atoms between the sites of Os2Al3", "The resistivity of Cl in place of an atom in conductors for wiring", "The resistivity of foreign atoms on the Al site 2a of Os2Al3", "The resistivity of foreign atoms on the Al site 4e of Os2Al3", "The resistivity of foreign atoms on the Os site of Os2Al3"], "structures, in r²SCAN": {"crystal": {"primitive vectors, Å": [[0.0, -3.1052, 0.0], [-3.1052, 0.0, 0.0], [1.5526, -1.5526, -7.09]], "atoms, Å": ["Al 0 0 0", "Al -1.5526 -1.5526 -4.3136", "Al 0 -3.1052 -2.7764", "Os -1.5526 -1.5526 -1.513", "Os 0 -3.1052 -5.5769"], "supercell, in primitive vectors": [[-1, 1, 2], [4, -4, -1], [3, 4, 1]]}, "Cl between the sites": {"place in the crystal, Å": [-1.553, 0.0, 0.0], "nearest atoms, from there": ["Cl 0 0 0", "Al 2.183 0 0", "Al -2.183 0 0", "Os 0 -1.606 -1.641", "Os 0 -1.606 1.641", "Os 0 1.606 1.641", "Os 0 1.606 -1.641", "Al -1.641 0 -2.845", "Al 1.641 0 2.846", "Al -1.641 0 2.845", "Al 1.641 0 -2.846", "Al -1.612 -3.127 0", "Al 1.612 -3.127 0", "Al -1.612 3.127 0", "Al 1.612 3.127 0", "Os -3.144 1.589 1.561", "Os -3.144 1.589 -1.561", "Os 3.144 1.589 -1.561", "Os 3.144 -1.589 1.561", "Os -3.144 -1.589 1.561", "Os -3.144 -1.589 -1.561", "Os 3.144 -1.589 -1.561", "Os 3.144 1.589 1.561"]}, "Cl on the Al site 2a": {"place in the crystal, Å": [0.0, 0.0, 0.0], "nearest atoms, from there": ["Cl 0 0.62 0", "Os 1.537 1.528 -1.514", "Os 1.537 1.528 1.514", "Os -1.537 1.528 1.514", "Os -1.537 1.528 -1.514", "Os -1.573 -1.576 -1.539", "Os 1.573 -1.576 1.539", "Os -1.573 -1.576 1.539", "Os 1.573 -1.576 -1.539", "Al 0 -0.074 2.827", "Al 0 -0.074 -2.827", "Al 0 -3.082 0", "Al -3.144 -0.048 0", "Al 3.144 -0.048 0", "Al 0 3.318 0", "Al -3.114 -0.014 -2.788", "Al 3.114 -0.014 -2.788", "Al 3.114 -0.014 2.788", "Al -3.114 -0.014 2.788", "Al 0 -3.121 -2.782", "Al 0 -3.121 2.782", "Al 0 3.14 -2.797", "Al 0 3.14 2.797", "Al -3.108 3.123 0", "Al 3.108 3.123 0", "Al -3.119 -3.117 0", "Al 3.119 -3.117 0"]}, "Cl on the Al site 4e": {"place in the crystal, Å": [-1.553, -1.553, -4.314], "nearest atoms, from there": ["Cl 0 0 -0.243", "Os 1.506 -1.506 -1.23", "Os -1.506 1.506 -1.23", "Os -1.506 -1.506 -1.23", "Os 1.506 1.506 -1.23", "Al 1.545 -1.545 1.566", "Al -1.545 1.545 1.566", "Al -1.545 -1.545 1.566", "Al 1.545 1.545 1.566", "Al 0 0 -2.944", "Os 0 0 2.949", "Al 0 -3.162 0.032", "Al -3.162 0 0.032", "Al 3.162 0 0.032", "Al 0 3.162 0.032", "Os 0 -3.088 2.79", "Os -3.088 0 2.79", "Os 3.088 0 2.79", "Os 0 3.088 2.79", "Al 3.119 0 -2.794", "Al 0 -3.119 -2.794", "Al 0 3.119 -2.794", "Al -3.119 0 -2.794", "Al -3.097 -3.097 0.007", "Al 3.097 -3.097 0.007", "Al -3.097 3.097 0.007", "Al 3.097 3.097 0.007"]}, "Cl bound to a vacancy on the Os site": {"place in the crystal, Å": [-1.553, -1.553, -1.513], "nearest atoms, from there": ["Cl 0 0 -0.684", "Al 1.672 -1.672 -1.302", "Al -1.672 1.672 -1.302", "Al -1.672 -1.672 -1.302", "Al 1.672 1.672 -1.302", "Al 1.634 1.634 1.552", "Al -1.634 -1.634 1.552", "Al 1.634 -1.634 1.552", "Al -1.634 1.634 1.552", "Al 0 0 -3.007", "Os 0 0 3.014", "Os 0 -3.142 0.002", "Os -3.142 0 0.002", "Os 3.142 0 0.002", "Os 0 3.142 0.002", "Al 0 -3.114 -2.783", "Al -3.114 0 -2.783", "Al 3.114 0 -2.783", "Al 0 3.114 -2.783", "Os 0 -3.091 3.003", "Os 3.091 0 3.003", "Os -3.091 0 3.003", "Os 0 3.091 3.003", "Os -3.132 -3.132 0.015", "Os 3.132 -3.132 0.015", "Os -3.132 3.132 0.015", "Os 3.132 3.132 0.015"]}}, "run_times": ["r²SCAN relaxation of the perfect crystal in our DFT code (5 atoms): 32 s on 8 vCPUs (Intel Xeon).", "r²SCAN relaxations from several starts, without symmetry, in our DFT code, 4 runs (80 to 81 atoms): 832 to 1,200 s each on 16 vCPUs (AMD EPYC 9755, Intel Xeon 6975P-C).", "r²SCAN search for lower electronic states in our DFT code, 4 runs (80 to 81 atoms): 450 to 4,652 s each on 16 vCPUs (AMD EPYC, AMD EPYC 9755, Intel Xeon, Intel Xeon 6975P-C).", "PBEsol stresses of the perfect crystal, for its volume, in our DFT code (5 atoms): 23 s on 8 vCPUs (AMD EPYC).", "PBEsol search for lower electronic states in our DFT code, 4 runs (80 to 81 atoms): 244 to 946 s each on 16 vCPUs (AMD EPYC, AMD EPYC 9755, Intel Xeon, Intel Xeon 6975P-C).", "RPBE stresses of the perfect crystal, for its volume, in our DFT code (5 atoms): 23 s on 8 vCPUs (AMD EPYC).", "RPBE search for lower electronic states in our DFT code, 4 runs (80 to 81 atoms): 212 to 1,034 s each on 16 vCPUs (AMD EPYC, Intel Xeon, Intel Xeon 6975P-C).", "r²SCAN relaxation in our DFT code, 4 runs (245 to 246 atoms): 317 to 580 s each on 16 vCPUs (Intel Xeon 6975P-C).", "r²SCAN residual resistivity in our DFT code, 11 runs (80 to 246 atoms): 71 to 853 s each on 16 vCPUs (AMD EPYC, AMD EPYC 9755, AMD EPYC 9R45, Intel Xeon, Intel Xeon 6975P-C).", "PBEsol residual resistivity in our DFT code, 4 runs (245 to 246 atoms): 448 to 1,114 s each on 16 vCPUs (AMD EPYC 9755, Intel Xeon, Intel Xeon 6975P-C).", "RPBE residual resistivity in our DFT code, 3 runs (245 to 246 atoms): 526 to 772 s each on 16 vCPUs (AMD EPYC 9755, Intel Xeon, Intel Xeon 6975P-C).", "LAK stresses of the perfect crystal, for its volume, in our DFT code (5 atoms): 58 s on 8 vCPUs (AMD EPYC).", "LAK residual resistivity in our DFT code, 4 runs (245 to 246 atoms): 343 to 602 s each on 16 vCPUs (AMD EPYC, AMD EPYC 9755, Intel Xeon).", "r²SCAN+SOC residual resistivity in our DFT code, 4 runs (80 to 81 atoms): 685 to 1,113 s each on 16 vCPUs (AMD EPYC, AMD EPYC 9755, Intel Xeon 6975P-C).", "r²SCAN single point on the perfect supercell in our DFT code, 2 runs (80 to 245 atoms): 31 to 61 s each on 16 vCPUs (AMD EPYC).", "PBEsol single point on the perfect supercell in our DFT code (245 atoms): 47 s on 16 vCPUs (AMD EPYC).", "RPBE single point on the perfect supercell in our DFT code (245 atoms): 52 s on 16 vCPUs (AMD EPYC).", "r²SCAN stresses of the perfect crystal, for its volume, in our DFT code (5 atoms): 66 s on 8 vCPUs (Intel Xeon).", "RPBE residual resistivity in our DFT code, in which at least one calculation stopped for want of memory: 546 s on 16 vCPUs (Intel Xeon 6975P-C).", "RPBE residual resistivity in our DFT code (245 atoms): 26 s on one H100."]}